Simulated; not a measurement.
{"formula": "Ag2In2Se3S", "space_group": "C2", "property": "piezoelectric response", "method": {"name": "r²SCAN+rVV10, from the Berry phases and stresses of strained cells, the Born charges and the vibrations at Γ, at 0 K, with the response to a field in r²SCAN", "program": "dft", "known_error": "In our tests of r²SCAN on three crystals like wurtzite, d₃₃ was 2 to 20% from the measured one, and a soft crystal's coefficients, or those whose electrons' and atoms' parts largely cancel, can be much further off."}, "notes": ["The coefficients are the independent ones of one domain, in Voigt's notation, with x along a and y in the plane of a and b. e is for a held strain, and d for a free crystal.", "The remaining notes are on the crystal's structure and ground state.", "r²SCAN+rVV10 puts Cu's and Ag's filled d levels too high, so such a compound's gap is typically 0.6 to 1.1 eV too narrow, and can close."], "caution": "Some of these results are doubtful; see the notes after them.", "values": {"largest_longitudinal_e_C_per_m2": 0.33, "largest_longitudinal_d_pC_per_N": 9.8, "largest_shear_d_pC_per_N": null, "size_of_hydrostatic_d_pC_per_N": null, "largest_longitudinal_g_mV_m_per_N": 97.0, "largest_thickness_coupling_k2_percent": 1.7, "largest_shear_thickness_coupling_k2_percent": 4.3, "largest_clamped_film_e31f_C_per_m2": 0.42, "largest_harvesting_figure_GPa": 1.9, "e_C_per_m2": {"e14": 0.06, "e16": -0.25, "e21": -0.1, "e22": 0.06, "e23": 0.41, "e25": 0.16, "e34": 0.15, "e36": 0.17}, "d_pC_per_N": null, "elastic_constants_GPa": {"C11": 60.5, "C12": 39.8, "C13": 21.0, "C22": 60.2, "C23": 34.0, "C33": 38.8, "C44": 19.7, "C55": 10.9, "C66": 21.2, "C15": -9.4, "C25": -1.1, "C35": 0.9, "C46": 0.2}}, "structure": {"cell": {"a": 13.032, "b": 6.131, "c": 5.966, "beta": 117.44}, "sites": [["Ag", "4c", 0.1118, 0, 0.8065], ["In", "4c", 0.1266, 0.5084, 0.3721], ["Se", "2a", 0, 0.7637, 0], ["Se", "4c", 0.2403, 0.2386, 0.2365], ["S", "2b", 0, 0.292, 0.5]], "relaxed_in": "r²SCAN+rVV10", "starting_structure": "a calculated one, made by putting other elements into a structure from the Materials Project or the Crystallography Open Database and relaxing it with the learned potential PET-OMat"}, "ground_state": {"method": "r²SCAN+rVV10", "program": "dft", "energy_above_hull_meV_per_atom": 2, "magnetic_order": "none"}, "notes_on_the_results": {"notes": ["Strain coefficients, for a free crystal, as calculated but too unsure to count: d₁₄ = 3.2, d₁₆ = −11.7, d₂₁ = −0.3, d₂₂ = −8.8, d₂₃ = 18.3, d₂₅ = 11.6, d₃₄ = 7.6 and d₃₆ = 7.7 pC/N.", "The longitudinal e is largest in size along (x, y, z) = (0.21, 0.60, 0.77), at +0.33 C/m². Of that, −0.65 comes from the electrons with the atoms held, and +0.98 from the atoms' shifts.", "A plate's most nearly longitudinal thickness vibration has a coupling k² of up to 1.7%, with the plate's normal along (x, y, z) = (0.20, 0.53, 0.82). Along it, the static permittivity with the cell held is 10.9, and the stiffness against stretching is 55 GPa. A shear thickness vibration's k² is up to 4.3%, with the normal along (x, y, z) = (−0.32, 0.70, 0.64). Its motion is along (x, y, z) = (0.90, 0.13, 0.41), with an e of 0.29 C/m² in size and a stiffness at zero field of 19.4 GPa. The static permittivity along that normal is 10.6.", "In a film that its substrate holds in the plane, the transverse coefficient e₃₁,f, which is the charge on its faces for a stretch in the plane, is up to 0.42 C/m² in size, with the film's normal along b. With that normal, e₃₁,f is +0.42 C/m² for a stretch along (x, y, z) = (0.27, 0.00, 0.96), against −0.18 for one across that. Of the +0.42, −0.55 comes from the electrons with the atoms held, and +0.97 from the atoms' shifts. The harvesting figure e₃₁,f²/ε is up to 1.9 GPa, with the normal along b, where the film's relative permittivity is 10.5.", "The strain coefficients d are too unsure to count one by one, since together they would change by more than a quarter with C₁₁, C₂₂, … C₆₆ each 1 GPa stiffer and the vibrations stiffer by their likely error. Most of that change comes from the vibrations, the lowest of which is at 25 cm⁻¹. So stiffened, the largest shear coefficient would be 17.7 pC/N. The largest longitudinal d is less sensitive, and is 9.8 pC/N in size, with the field along (x, y, z) = (0.23, 0.51, 0.83). A plate's largest voltage coefficient g is less sensitive, and is 97.0 mV m/N in size, with the field along (x, y, z) = (0.22, 0.50, 0.84). The hydrostatic coefficient is too unsure to count as a result, since a small error in the forces would change it by more than a quarter. The least principal strain coefficient for a field along the polar axis is too unsure to count as a result, since a small error in the forces would change it by more than a quarter.", "Those oversensitive figures came out as follows: the largest shear coefficient 24.2 pC/N, the hydrostatic coefficient 9.1 pC/N and the least principal strain coefficient −8.8 pC/N."]}, "run_times": {"this_property": ["r²SCAN+rVV10 finite-difference Γ-point phonons with their ground state (8 atoms, 200 k-points): 3.0 min on 16 vCPUs (AMD EPYC).", "r²SCAN DFPT permittivity and Born charges with their ground state (8 atoms, 200 k-points, further k-points of its own for the field's response): 90 s on 16 vCPUs (AMD EPYC).", "r²SCAN+rVV10 single point with Berry-phase polarisation, 9 runs (8 atoms, 8×8×8 k-mesh): 48 to 83 s each on 16 vCPUs (AMD EPYC), summing to 10 min.", "Together these used 3.9 vCPU-hours."]}}